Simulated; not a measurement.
{"formula": "SrPdZn4", "space_group": "Pmma", "property": "orbital make-up of the electronic states", "method": {"name": "r²SCAN, with Löwdin's projections of the states", "program": "our DFT code", "known_error": "In our tests on 61 crystals, our DFT code and VASP agreed within 0.05 eV on a centre and 1 point on a share nine times in ten, but another choice of orbitals often changes a share by 10 to 60% of itself, and typically moves a centre by 0.1 eV, or by 0.3 for an early metal's d and 0.7 for a metal's p."}, "notes": ["Our DFT code projects the states on free atoms' orbitals, made orthogonal by Löwdin's method, and our own script averages over energy, so counts and shares are approximate.", "A shell's centre is the mean energy of the middle 80% of its filled states, over all its element's atoms, and its marks are the means around their 10% and 90% points. Its count includes its share of the bonds, so a formally empty shell has one too.", "In our tests against measurement (in arXiv:1505.05245 and arXiv:2007.11150), r²SCAN put the d states of Zn and Cd 1.6 to 3.2 eV too high.", "Energies are from the Fermi level, and states are counted down to −12 eV, or −17 for Zn 3d. A shell may have gaps between its marks, so its centre is a mean and needn't be a level. Weight in a distant band can pull a mark far out, and the centre too.", "Densities of states are of both spins, and are converged to about 5%, except beside narrow peaks and in dips. Those at the Fermi level are averaged over about 0.1 eV, so beside a steep edge they take in its tail.", "The empty d shell of Sr is projected on for the shares, and not for the counts.", "The d shell of Sr is wide enough to take in part of the neighbours' states, so its weight at the Fermi level can be too high."], "caution": "Some of these results are doubtful; see the notes after them.", "values": {"filled_shells": {"Pd 4d": {"electrons_per_atom": 9.6, "centre_eV": -3.5, "lower_mark_eV": -5.2, "upper_mark_eV": -2.4}, "Zn 3d": {"electrons_per_atom": 10.0, "centre_eV": -7.42, "lower_mark_eV": -7.9, "upper_mark_eV": -7.0}}, "states_at_the_fermi_level_per_eV_per_atom": 0.42, "mean_states_per_eV_per_atom_in_ranges_from_the_fermi_level": {"−1.5 to 0 eV": 0.36, "−0.3 to 0 eV": 0.37, "0 to 0.3 eV": 0.43, "0 to 1.5 eV": 0.37}, "shares_at_the_fermi_level_percent": {"Sr 4d": 26, "Pd 4d": 6, "Zn 3d": 1, "the rest": 67}, "states_at_the_fermi_level_per_eV_per_atom_of_its_element": {"Sr 4d": 0.66, "Pd 4d": 0.15, "Zn 3d": 0.007}}, "structure": {"cell": {"a": 7.783, "b": 4.085, "c": 7.431}, "sites": [["Sr", "2e", 0.25, 0, 0.4009], ["Pd", "2e", 0.25, 0, 0.801], ["Zn", "2a", 0, 0, 0], ["Zn", "2f", 0.25, 0.5, 0.0564], ["Zn", "4j", 0.0505, 0.5, 0.7544]], "relaxed_in": "r²SCAN", "starting_structure": "a calculated one from the Alexandria database"}, "ground_state": {"method": "r²SCAN", "program": "our DFT code", "energy_above_hull_meV_per_atom": 90, "magnetic_order": "none"}, "notes_on_the_results": {"notes": ["Within 1.5 eV of the Fermi level the density of states, per eV and atom and averaged over about 0.1 eV, is highest (0.45) at −0.70 eV. Within 1.5 eV of the Fermi level it is lowest (0.18) at the upper end of that range.", "The rest of the states lies in shells that aren't named, such as most elements' outer s, or in no orbital, as between the atoms. At the Fermi level it is so large that the named shells are a poor description. Most metals' empty p shells aren't projected on, so their neighbours' counts and shares take in part of that weight."]}, "run_times": {"this_property": ["Our DFT code, r²SCAN single point with density of states, 2 runs (12 atoms, 225 k-points, 1,296-point k-mesh for the density of states): 26 to 29 s each on 16 vCPUs (AMD EPYC).", "Of these, the runs added for the analysis of the shells (methods run: r²SCAN) used 6.9 vCPU-minutes.", "Of these, the runs added for the analysis of the Fermi level (methods run: r²SCAN) used 7.7 vCPU-minutes.", "A calculation may also rest on runs that weren't added for it."]}}